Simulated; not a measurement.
{"material": "amorphous Si₆₄Al₃₆ oxynitride with 8% N", "family": "silicate glasses and oxynitrides", "design": {"base": "Si", "second": "Al", "second_percent": 36, "third": null, "third_percent": 0, "fourth": null, "fourth_percent": 0, "nitrogen": 8}, "nominal_atomic_percent": {"Al": 13.09, "N": 5.09, "O": 58.55, "Si": 23.27}, "method": "One cell of this glass, which learned potentials quenched from the melt and DFT then relaxed. One cell's values scatter about the glass's. Springs kept the hot anions from pairing. So fast a quench leaves more disorder than a real glass has, and the composition may really crystallise or unmix. VASP then calculated the cells in r²SCAN+rVV10 at one k-point, without spin. A cell counts as relaxed if no force is over 0.15 eV/Å. A learned potential proposes how the ions follow a strain or a field, and directions in which it slides are pinned. That can leave one cell's modulus a fifth too high. The moduli are Voigt's averages, an upper bound. Neighbours are counted within 1.32 times the cation's usual distance to its three nearest anions, and their means are over the cations. The mean bond length averages each kind of bond's median. The formation energy is from the elements' crystals and molecules, whose runs had their own cutoff and k-meshes, with no correction. The electrons' responses are plain r²SCAN's. The spectrum is of independent electrons on a finer mesh, with the empty bands raised by HSE06's shift. Tauc's line is fitted where α is 30,000 to 200,000 per cm, and no gap is given where it ends well below the cells' lowest transitions. The index is at 633 nm, from ε∞ in a finite field, with that spectrum's dispersion.", "check_against_measurements": {"summary": "Against measurements on dense films and bulk glasses of oxides and oxynitrides, this method's mean error, and its root-mean-square error in a change, were: density 1% low and 5% (45 cases); Young's modulus 18% low and 21% (29 cases); index 1% high and 3% (34 cases); dielectric constant κ 3% low and 37% (76 cases); Tauc gap 13% low and 23% (31 cases, and 1 with no value). Over amorphous materials of all sorts, they were 1% high and 2% for 50 bond lengths, and 1% high and 13% for 53 coordination numbers. No formation energy or thermal conductivity was compared.", "properties": {"density": {"bar": "met", "least_change_taken_as_resolved": "12%"}, "Young's modulus": {"bar": "missed, with an error in a change of 21% (23% among films), against a bar of 11% and 64% for predicting no change", "least_change_taken_as_resolved": "26%"}, "refractive index": {"bar": "missed, with an error in a change of 4.1% among films, against a bar of 3.5% and 19% for predicting no change", "least_change_taken_as_resolved": "7%"}, "dielectric constant κ": {"bar": "missed, with an error in a change of 37% (45% among films), against a bar of 15% and 90% for predicting no change", "least_change_taken_as_resolved": "57%"}, "Tauc gap": {"bar": "missed, with an error in a change of 23%, against a bar of 9% and 39% for predicting no change", "least_change_taken_as_resolved": "26%"}, "mean bond length": {"bar": "missed, with an error in a change of 2.7% among films, against a bar of 2% and 22% for predicting no change", "least_change_taken_as_resolved": "4%"}, "mean coordination number": {"bar": "missed, with an error in a change of 13% (15% among films), against a bar of 10% and 69% for predicting no change", "least_change_taken_as_resolved": "17%"}}}, "atoms_in_the_cell": {"Al": 13, "N": 5, "O": 58, "Si": 23}, "density_g_per_cm3": 2.704, "youngs_modulus_gpa": 112.479, "mean_coordination": 4.167, "mean_bond_length_angstrom": 1.712, "formation_energy_ev_per_atom": -2.849, "static_dielectric_constant": 5.538, "refractive_index": 1.605, "tauc_gap_ev": 6.124, "bulk_modulus_gpa": 75.24, "shear_modulus_gpa": 44.961, "electronic_dielectric_constant": 2.541, "hse06_gap_between_levels_at_gamma_ev": 5.259, "failures": [], "structure_from_the_learned_potential": {"cubic_cell_side_angstrom": 10.712, "positions_angstrom": {"Al": [[8.463, 5.292, 3.727], [8.873, 3.057, 1.289], [4.521, 9.586, 2.119], [6.966, 9.461, 10.551], [6.554, 5.445, 5.525], [4.013, 4.221, 5.257], [6.53, 10.208, 6.24], [8.1, 8.283, 4.849], [0.164, 0.852, 2.326], [9.043, 0.573, 10.413], [0.981, 5.263, 4.749], [8.795, 8.155, 1.271], [1.318, 3.523, 6.79]], "N": [[10.422, 7.295, 1.401], [6.448, 8.225, 9.179], [8.467, 2.181, 4.514], [6.937, 1.141, 7.049], [5.189, 9.012, 6.718]], "O": [[10.242, 6.095, 3.901], [2.922, 1.385, 10.325], [4.445, 2.13, 7.881], [6.527, 3.471, 8.489], [7.082, 7.756, 0.815], [0.045, 3.857, 5.503], [9.688, 8.124, 5.525], [0.872, 8.478, 3.635], [0.52, 8.873, 7.532], [6.072, 10.275, 1.422], [9.289, 0.634, 8.735], [6.286, 6.387, 7.021], [2.023, 1.984, 6.751], [6.823, 4.243, 3.649], [7.194, 0.686, 10.376], [1.566, 10.029, 9.636], [3.487, 2.784, 4.125], [10.496, 5.416, 10.252], [1.185, 6.934, 5.742], [4.299, 5.521, 2.133], [4.859, 5.694, 4.65], [1.036, 7.54, 9.76], [2.805, 6.879, 3.865], [7.553, 8.711, 6.649], [4.249, 0.877, 5.684], [8.881, 8.238, 3.075], [9.079, 4.276, 2.433], [5.852, 1.749, 3.902], [4.872, 8.054, 2.924], [10.29, 6.477, 7.675], [3.574, 9.666, 0.668], [2.764, 9.048, 5.528], [3.142, 10.523, 7.672], [2.153, 5.993, 0.734], [2.434, 4.598, 5.905], [3.921, 0.167, 3.153], [0.946, 2.008, 3.363], [8.342, 4.682, 5.518], [1.725, 4.559, 3.357], [5.125, 2.08, 0.798], [3.833, 4.125, 10.531], [7.395, 2.046, 2.003], [8.75, 4.784, 8.447], [8.748, 9.596, 0.262], [9.747, 0.059, 3.381], [9.371, 0.27, 6.126], [2.919, 8.112, 8.078], [4.655, 6.67, 10.59], [0.709, 4.153, 8.236], [7.487, 10.13, 4.623], [2.753, 2.831, 1.68], [5.539, 3.681, 6.1], [1.313, 0.035, 1.384], [9.214, 2.636, 7.09], [6.913, 5.513, 10.145], [8.196, 3.243, 10.46], [9.817, 1.56, 0.992], [7.418, 6.665, 4.427]], "Si": [[10.641, 7.651, 6.672], [9.187, 3.312, 5.638], [4.323, 6.603, 3.342], [2.093, 3.058, 3.098], [1.973, 7.966, 4.687], [4.334, 1.314, 4.143], [1.543, 8.68, 8.786], [2.365, 10.627, 0.195], [3.564, 9.122, 6.977], [3.706, 5.565, 0.606], [3.641, 2.605, 0.378], [6.235, 6.953, 10.301], [5.929, 2.54, 7.344], [0.701, 6.552, 0.259], [8.677, 1.12, 7.351], [3.379, 1.244, 7.052], [7.122, 2.677, 3.574], [7.588, 4.254, 9.395], [6.323, 7.942, 7.468], [10.389, 7.521, 3.074], [10.286, 5.185, 8.656], [6.38, 1.141, 1.003], [8.828, 0.464, 4.602]]}}, "structure_relaxed_by_dft": {"cubic_cell_side_angstrom": 10.7, "positions_angstrom": {"Al": [[8.456, 5.294, 3.715], [8.885, 3.054, 1.28], [4.522, 9.576, 2.12], [6.956, 9.447, 10.543], [6.552, 5.433, 5.516], [4.013, 4.218, 5.259], [6.51, 10.193, 6.225], [8.086, 8.277, 4.846], [0.169, 0.844, 2.325], [9.046, 0.552, 10.404], [0.984, 5.265, 4.743], [8.771, 8.144, 1.284], [1.322, 3.524, 6.783]], "N": [[10.401, 7.293, 1.413], [6.446, 8.218, 9.17], [8.455, 2.183, 4.513], [6.925, 1.134, 7.04], [5.188, 8.988, 6.704]], "O": [[10.227, 6.093, 3.907], [2.929, 1.38, 10.31], [4.433, 2.136, 7.875], [6.517, 3.461, 8.483], [7.066, 7.746, 0.822], [0.045, 3.865, 5.504], [9.683, 8.125, 5.503], [0.876, 8.483, 3.63], [0.519, 8.87, 7.522], [6.072, 10.269, 1.429], [9.274, 0.603, 8.723], [6.286, 6.369, 7.015], [2.013, 1.976, 6.733], [6.817, 4.254, 3.638], [7.192, 0.678, 10.36], [1.567, 10.017, 9.626], [3.483, 2.785, 4.13], [10.462, 5.416, 10.245], [1.185, 6.927, 5.733], [4.289, 5.504, 2.125], [4.858, 5.683, 4.641], [1.015, 7.533, 9.75], [2.806, 6.874, 3.858], [7.553, 8.703, 6.641], [4.259, 0.881, 5.681], [8.86, 8.239, 3.081], [9.084, 4.264, 2.437], [5.848, 1.757, 3.879], [4.876, 8.042, 2.918], [10.263, 6.473, 7.657], [3.587, 9.649, 0.66], [2.762, 9.042, 5.529], [3.155, 10.511, 7.674], [2.137, 5.987, 0.739], [2.433, 4.598, 5.897], [3.914, 0.168, 3.147], [0.946, 1.997, 3.369], [8.327, 4.675, 5.514], [1.716, 4.558, 3.346], [5.131, 2.089, 0.796], [3.815, 4.124, 10.508], [7.403, 2.049, 1.995], [8.728, 4.783, 8.428], [8.741, 9.575, 0.267], [9.73, 0.057, 3.369], [9.362, 0.266, 6.111], [2.916, 8.093, 8.075], [4.634, 6.674, 10.575], [0.705, 4.155, 8.226], [7.466, 10.118, 4.613], [2.763, 2.818, 1.688], [5.537, 3.676, 6.09], [1.323, 0.032, 1.386], [9.206, 2.625, 7.088], [6.888, 5.505, 10.137], [8.186, 3.244, 10.451], [9.815, 1.551, 0.987], [7.409, 6.66, 4.423]], "Si": [[10.626, 7.649, 6.66], [9.179, 3.309, 5.638], [4.324, 6.589, 3.334], [2.092, 3.053, 3.101], [1.977, 7.963, 4.681], [4.335, 1.316, 4.137], [1.54, 8.666, 8.777], [2.374, 10.612, 0.194], [3.567, 9.107, 6.976], [3.689, 5.563, 0.599], [3.642, 2.605, 0.378], [6.217, 6.95, 10.293], [5.921, 2.535, 7.332], [0.684, 6.55, 0.267], [8.665, 1.106, 7.344], [3.373, 1.243, 7.043], [7.121, 2.686, 3.562], [7.571, 4.253, 9.384], [6.323, 7.926, 7.46], [10.372, 7.525, 3.086], [10.265, 5.184, 8.644], [6.384, 1.146, 1.0], [8.81, 0.463, 4.591]]}}, "run_times": ["melt and quench on the learned potential PET-MAD-S 1.6 (with VASP's single points, to correct its pressure), 6 runs (99 atoms): 6,602 to 10,008 s each on 4 vCPUs (AMD EPYC).", "r²SCAN+rVV10 relaxation in VASP, 6 runs (99 atoms): 216 to 898 s each on 16 vCPUs (AMD EPYC, Intel Xeon).", "r²SCAN response to a field in VASP, 4 runs (99 atoms): 564 to 1,256 s each on 16 vCPUs (AMD EPYC, Intel Xeon).", "r²SCAN+rVV10 force constants in VASP, 4 runs (99 atoms): 355 to 768 s each on 16 vCPUs (AMD EPYC, Intel Xeon).", "r²SCAN+rVV10 elastic constants in VASP, 5 runs (99 atoms): 585 to 1,316 s each on 16 vCPUs (AMD EPYC, Intel Xeon).", "HSE06 levels in VASP, 4 runs (99 atoms): 80 to 131 s each on 16 vCPUs (AMD EPYC, Intel Xeon).", "r²SCAN optical spectrum in VASP, 4 runs (99 atoms): 313 to 477 s each on 16 vCPUs (Intel Xeon).", "r²SCAN+rVV10 elastic constants in VASP, with no result: 603 s on 16 vCPUs (Intel Xeon)."]}